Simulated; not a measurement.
{"series": "A molecule breaks one of a surface atom's bonds (the etchant: HCl; the proton's relay: none; the surface: amorphous Si₂N₂O with 1.7 NH₂, 3.4 OH and 3.4 NH per nm²; the site: 1; the bond: to *NH (a back bond); the atom's bonds to the solid: 3)", "what_changes": "the atom's end groups", "about": "These values are gathered from the members' own records, and the series may have further members that aren't given here. A pair of members is compared in the methods that have both. The methods disagree on it if two put it in opposite orders, each by more than any stated margin, and it's otherwise too close to tell if one is within that margin. Signs are counted likewise. A percentage is null where the mean size is within the margin. Agreement between methods doesn't show that they're right.", "quantities": [{"quantity": "the barrier from the lowest earlier minimum on the surface to the saddle, in eV", "methods_and_checks": ["Plane-wave PAW DFT on slabs in VASP 6.6.1, with no zero-point terms. A learned potential proposed the structures, r²SCAN+rVV10 converged them, and any other method is a single point on those. Where 17 saddles from the same search were set against experiments, mostly for small molecules on silicon and metals, r²SCAN+rVV10's energy from the gas was off by 0.38 eV on average (70% of their mean size), and too low in 16. Against seven measured activation energies of eliminations from silanes, halodisilanes and germanes in the gas, r²SCAN+rVV10 with zero-point terms was off by 0.18 eV on average (8%), and missed our mark on the changes between like reactions (0.28 eV off, or about 100% of their mean size). On those molecules ωB97M-V (7%) and CCSD(T) (5%) met our marks. The highest step of one atom's removal didn't predict the measured activation energies of eight whole etches of Si and SiO₂, and missed our mark. Three of those, all by halogens or their atoms, had a stage for which no path to a stable product was found, and the other five were off by 0.8 eV on average (about 80%). These checks, and any counts of repeated searches, are from calculations in our DFT code, another code. The quickest 26 of 28 steps that were searched afresh in both codes had the same sort of outcome, though in one a search found only a part of the path. Their r²SCAN+rVV10 barriers and other energies differed by a mean 0.018 eV (under 2%), and by at most 0.05 eV but for two reaction energies (0.13 and 0.28 eV), whose searches probably found different products. The other 2 weren't compared. RPBE has no dispersion term, so can put a state that dispersion binds, as it does a large adsorbed molecule, far too high. The methods' agreement is therefore also counted without it."], "members": [{"member": "(OH)", "note": "Its own record lists a doubt. Its path starts with one bond already parted, for which no saddle was located. In its adsorbed complex a proton is shared or has passed to a base.", "r²SCAN+rVV10": 0.89, "HSE06-D3(BJ)": 0.89, "rev-vdW-DF2": 0.82, "RPBE": 0.83}, {"member": "F", "note": "Its own record lists a doubt. Its path starts with one bond already parted, for which no saddle was located. In its adsorbed complex a proton is shared or has passed to a base.", "r²SCAN+rVV10": 1.05, "HSE06-D3(BJ)": 1.04, "rev-vdW-DF2": 0.97, "RPBE": 1.03}], "agreement": {"margin": 0.03, "all methods but RPBE": {"on_each_member's_sign": {"agree": 2, "disagree": 0}, "on_each_pair's_order": {"agree": 1, "disagree": 0}}, "all methods": {"on_each_member's_sign": {"agree": 2, "disagree": 0}, "on_each_pair's_order": {"agree": 1, "disagree": 0}}, "HSE06-D3(BJ) against r²SCAN+rVV10": {"on_each_member's_sign": {"agree": 2, "disagree": 0}, "on_each_pair's_order": {"agree": 1, "disagree": 0}, "mean_difference": -0.005, "mean_absolute_difference_as_percent_of_the_mean_size": 0.5, "mean_absolute_difference_in_changes_between_members_as_percent_of_their_mean_size": 6.3}, "rev-vdW-DF2 against r²SCAN+rVV10": {"on_each_member's_sign": {"agree": 2, "disagree": 0}, "on_each_pair's_order": {"agree": 1, "disagree": 0}, "mean_difference": -0.075, "mean_absolute_difference_as_percent_of_the_mean_size": 7.7, "mean_absolute_difference_in_changes_between_members_as_percent_of_their_mean_size": 6.3}, "RPBE against r²SCAN+rVV10": {"on_each_member's_sign": {"agree": 2, "disagree": 0}, "on_each_pair's_order": {"agree": 1, "disagree": 0}, "mean_difference": -0.04, "mean_absolute_difference_as_percent_of_the_mean_size": 4.1, "mean_absolute_difference_in_changes_between_members_as_percent_of_their_mean_size": 25.0}}}, {"quantity": "the largest rise on the whole way from the reactants to the products, any desorption included, in eV", "methods_and_checks": ["Plane-wave PAW DFT on slabs in VASP 6.6.1, with no zero-point terms. A learned potential proposed the structures, r²SCAN+rVV10 converged them, and any other method is a single point on those. Where 17 saddles from the same search were set against experiments, mostly for small molecules on silicon and metals, r²SCAN+rVV10's energy from the gas was off by 0.38 eV on average (70% of their mean size), and too low in 16. Against seven measured activation energies of eliminations from silanes, halodisilanes and germanes in the gas, r²SCAN+rVV10 with zero-point terms was off by 0.18 eV on average (8%), and missed our mark on the changes between like reactions (0.28 eV off, or about 100% of their mean size). On those molecules ωB97M-V (7%) and CCSD(T) (5%) met our marks. The highest step of one atom's removal didn't predict the measured activation energies of eight whole etches of Si and SiO₂, and missed our mark. Three of those, all by halogens or their atoms, had a stage for which no path to a stable product was found, and the other five were off by 0.8 eV on average (about 80%). These checks, and any counts of repeated searches, are from calculations in our DFT code, another code. The quickest 26 of 28 steps that were searched afresh in both codes had the same sort of outcome, though in one a search found only a part of the path. Their r²SCAN+rVV10 barriers and other energies differed by a mean 0.018 eV (under 2%), and by at most 0.05 eV but for two reaction energies (0.13 and 0.28 eV), whose searches probably found different products. The other 2 weren't compared. RPBE has no dispersion term, so can put a state that dispersion binds, as it does a large adsorbed molecule, far too high. The methods' agreement is therefore also counted without it."], "members": [{"member": "(OH)", "note": "Its own record lists a doubt. Its path starts with one bond already parted, for which no saddle was located. In its adsorbed complex a proton is shared or has passed to a base.", "r²SCAN+rVV10": 0.89, "HSE06-D3(BJ)": 0.89, "rev-vdW-DF2": 0.82, "RPBE": 0.83}, {"member": "F", "note": "Its own record lists a doubt. Its path starts with one bond already parted, for which no saddle was located. In its adsorbed complex a proton is shared or has passed to a base.", "r²SCAN+rVV10": 1.05, "HSE06-D3(BJ)": 1.04, "rev-vdW-DF2": 0.97, "RPBE": 1.03}], "agreement": {"margin": 0.03, "all methods but RPBE": {"on_each_member's_sign": {"agree": 2, "disagree": 0}, "on_each_pair's_order": {"agree": 1, "disagree": 0}}, "all methods": {"on_each_member's_sign": {"agree": 2, "disagree": 0}, "on_each_pair's_order": {"agree": 1, "disagree": 0}}, "HSE06-D3(BJ) against r²SCAN+rVV10": {"on_each_member's_sign": {"agree": 2, "disagree": 0}, "on_each_pair's_order": {"agree": 1, "disagree": 0}, "mean_difference": -0.005, "mean_absolute_difference_as_percent_of_the_mean_size": 0.5, "mean_absolute_difference_in_changes_between_members_as_percent_of_their_mean_size": 6.3}, "rev-vdW-DF2 against r²SCAN+rVV10": {"on_each_member's_sign": {"agree": 2, "disagree": 0}, "on_each_pair's_order": {"agree": 1, "disagree": 0}, "mean_difference": -0.075, "mean_absolute_difference_as_percent_of_the_mean_size": 7.7, "mean_absolute_difference_in_changes_between_members_as_percent_of_their_mean_size": 6.3}, "RPBE against r²SCAN+rVV10": {"on_each_member's_sign": {"agree": 2, "disagree": 0}, "on_each_pair's_order": {"agree": 1, "disagree": 0}, "mean_difference": -0.04, "mean_absolute_difference_as_percent_of_the_mean_size": 4.1, "mean_absolute_difference_in_changes_between_members_as_percent_of_their_mean_size": 25.0}}}, {"quantity": "the saddle's energy from the gas, in eV", "methods_and_checks": ["Plane-wave PAW DFT on slabs in VASP 6.6.1, with no zero-point terms. A learned potential proposed the structures, r²SCAN+rVV10 converged them, and any other method is a single point on those. Where 17 saddles from the same search were set against experiments, mostly for small molecules on silicon and metals, r²SCAN+rVV10's energy from the gas was off by 0.38 eV on average (70% of their mean size), and too low in 16. Against seven measured activation energies of eliminations from silanes, halodisilanes and germanes in the gas, r²SCAN+rVV10 with zero-point terms was off by 0.18 eV on average (8%), and missed our mark on the changes between like reactions (0.28 eV off, or about 100% of their mean size). On those molecules ωB97M-V (7%) and CCSD(T) (5%) met our marks. The highest step of one atom's removal didn't predict the measured activation energies of eight whole etches of Si and SiO₂, and missed our mark. Three of those, all by halogens or their atoms, had a stage for which no path to a stable product was found, and the other five were off by 0.8 eV on average (about 80%). These checks, and any counts of repeated searches, are from calculations in our DFT code, another code. The quickest 26 of 28 steps that were searched afresh in both codes had the same sort of outcome, though in one a search found only a part of the path. Their r²SCAN+rVV10 barriers and other energies differed by a mean 0.018 eV (under 2%), and by at most 0.05 eV but for two reaction energies (0.13 and 0.28 eV), whose searches probably found different products. The other 2 weren't compared. RPBE has no dispersion term, so can put a state that dispersion binds, as it does a large adsorbed molecule, far too high. The methods' agreement is therefore also counted without it."], "members": [{"member": "(OH)", "note": "Its own record lists a doubt. Its path starts with one bond already parted, for which no saddle was located. In its adsorbed complex a proton is shared or has passed to a base.", "r²SCAN+rVV10": 0.04, "HSE06-D3(BJ)": 0.05, "rev-vdW-DF2": 0.04, "RPBE": 0.52}, {"member": "F", "note": "Its own record lists a doubt. Its path starts with one bond already parted, for which no saddle was located. In its adsorbed complex a proton is shared or has passed to a base.", "r²SCAN+rVV10": 0.13, "HSE06-D3(BJ)": 0.13, "rev-vdW-DF2": 0.12, "RPBE": 0.61}], "agreement": {"margin": 0.03, "all methods but RPBE": {"on_each_member's_sign": {"agree": 2, "disagree": 0}, "on_each_pair's_order": {"agree": 1, "disagree": 0}}, "all methods": {"on_each_member's_sign": {"agree": 2, "disagree": 0}, "on_each_pair's_order": {"agree": 1, "disagree": 0}}, "HSE06-D3(BJ) against r²SCAN+rVV10": {"on_each_member's_sign": {"agree": 2, "disagree": 0}, "on_each_pair's_order": {"agree": 1, "disagree": 0}, "mean_difference": 0.005, "mean_absolute_difference_as_percent_of_the_mean_size": 5.9, "mean_absolute_difference_in_changes_between_members_as_percent_of_their_mean_size": 11.1}, "rev-vdW-DF2 against r²SCAN+rVV10": {"on_each_member's_sign": {"agree": 2, "disagree": 0}, "on_each_pair's_order": {"agree": 1, "disagree": 0}, "mean_difference": -0.005, "mean_absolute_difference_as_percent_of_the_mean_size": 5.9, "mean_absolute_difference_in_changes_between_members_as_percent_of_their_mean_size": 11.1}, "RPBE against r²SCAN+rVV10": {"on_each_member's_sign": {"agree": 2, "disagree": 0}, "on_each_pair's_order": {"agree": 1, "disagree": 0}, "mean_difference": 0.48, "mean_absolute_difference_as_percent_of_the_mean_size": 564.7, "mean_absolute_difference_in_changes_between_members_as_percent_of_their_mean_size": 0.0}}}, {"quantity": "the adsorption energy, in eV", "methods_and_checks": ["Plane-wave PAW DFT on slabs in VASP 6.6.1, with no zero-point terms. A learned potential proposed the structures, r²SCAN+rVV10 converged them, and any other method is a single point on those. Where 17 saddles from the same search were set against experiments, mostly for small molecules on silicon and metals, r²SCAN+rVV10's energy from the gas was off by 0.38 eV on average (70% of their mean size), and too low in 16. Against seven measured activation energies of eliminations from silanes, halodisilanes and germanes in the gas, r²SCAN+rVV10 with zero-point terms was off by 0.18 eV on average (8%), and missed our mark on the changes between like reactions (0.28 eV off, or about 100% of their mean size). On those molecules ωB97M-V (7%) and CCSD(T) (5%) met our marks. The highest step of one atom's removal didn't predict the measured activation energies of eight whole etches of Si and SiO₂, and missed our mark. Three of those, all by halogens or their atoms, had a stage for which no path to a stable product was found, and the other five were off by 0.8 eV on average (about 80%). These checks, and any counts of repeated searches, are from calculations in our DFT code, another code. The quickest 26 of 28 steps that were searched afresh in both codes had the same sort of outcome, though in one a search found only a part of the path. Their r²SCAN+rVV10 barriers and other energies differed by a mean 0.018 eV (under 2%), and by at most 0.05 eV but for two reaction energies (0.13 and 0.28 eV), whose searches probably found different products. The other 2 weren't compared. RPBE has no dispersion term, so can put a state that dispersion binds, as it does a large adsorbed molecule, far too high. The methods' agreement is therefore also counted without it."], "members": [{"member": "(OH)", "note": "Its own record lists a doubt. Its path starts with one bond already parted, for which no saddle was located. In its adsorbed complex a proton is shared or has passed to a base.", "r²SCAN+rVV10": -0.85, "HSE06-D3(BJ)": -0.84, "rev-vdW-DF2": -0.78, "RPBE": -0.31}, {"member": "F", "note": "Its own record lists a doubt. Its path starts with one bond already parted, for which no saddle was located. In its adsorbed complex a proton is shared or has passed to a base.", "r²SCAN+rVV10": -0.92, "HSE06-D3(BJ)": -0.91, "rev-vdW-DF2": -0.85, "RPBE": -0.43}], "agreement": {"margin": 0.03, "all methods but RPBE": {"on_each_member's_sign": {"agree": 2, "disagree": 0}, "on_each_pair's_order": {"agree": 1, "disagree": 0}}, "all methods": {"on_each_member's_sign": {"agree": 2, "disagree": 0}, "on_each_pair's_order": {"agree": 1, "disagree": 0}}, "HSE06-D3(BJ) against r²SCAN+rVV10": {"on_each_member's_sign": {"agree": 2, "disagree": 0}, "on_each_pair's_order": {"agree": 1, "disagree": 0}, "mean_difference": 0.01, "mean_absolute_difference_as_percent_of_the_mean_size": 1.1, "mean_absolute_difference_in_changes_between_members_as_percent_of_their_mean_size": 0.0}, "rev-vdW-DF2 against r²SCAN+rVV10": {"on_each_member's_sign": {"agree": 2, "disagree": 0}, "on_each_pair's_order": {"agree": 1, "disagree": 0}, "mean_difference": 0.07, "mean_absolute_difference_as_percent_of_the_mean_size": 7.9, "mean_absolute_difference_in_changes_between_members_as_percent_of_their_mean_size": 0.0}, "RPBE against r²SCAN+rVV10": {"on_each_member's_sign": {"agree": 2, "disagree": 0}, "on_each_pair's_order": {"agree": 1, "disagree": 0}, "mean_difference": 0.515, "mean_absolute_difference_as_percent_of_the_mean_size": 58.2, "mean_absolute_difference_in_changes_between_members_as_percent_of_their_mean_size": 71.4}}}, {"quantity": "the reaction energy, in eV", "methods_and_checks": ["Plane-wave PAW DFT on slabs in VASP 6.6.1, with no zero-point terms. A learned potential proposed the structures, r²SCAN+rVV10 converged them, and any other method is a single point on those. Where 17 saddles from the same search were set against experiments, mostly for small molecules on silicon and metals, r²SCAN+rVV10's energy from the gas was off by 0.38 eV on average (70% of their mean size), and too low in 16. Against seven measured activation energies of eliminations from silanes, halodisilanes and germanes in the gas, r²SCAN+rVV10 with zero-point terms was off by 0.18 eV on average (8%), and missed our mark on the changes between like reactions (0.28 eV off, or about 100% of their mean size). On those molecules ωB97M-V (7%) and CCSD(T) (5%) met our marks. The highest step of one atom's removal didn't predict the measured activation energies of eight whole etches of Si and SiO₂, and missed our mark. Three of those, all by halogens or their atoms, had a stage for which no path to a stable product was found, and the other five were off by 0.8 eV on average (about 80%). These checks, and any counts of repeated searches, are from calculations in our DFT code, another code. The quickest 26 of 28 steps that were searched afresh in both codes had the same sort of outcome, though in one a search found only a part of the path. Their r²SCAN+rVV10 barriers and other energies differed by a mean 0.018 eV (under 2%), and by at most 0.05 eV but for two reaction energies (0.13 and 0.28 eV), whose searches probably found different products. The other 2 weren't compared. RPBE has no dispersion term, so can put a state that dispersion binds, as it does a large adsorbed molecule, far too high. The methods' agreement is therefore also counted without it."], "members": [{"member": "(OH)", "note": "Its own record lists a doubt. In its adsorbed complex a proton is shared or has passed to a base. It's to the lowest product found. The path's own is -0.64 eV in r²SCAN+rVV10. ", "r²SCAN+rVV10": -0.8, "HSE06-D3(BJ)": -0.74, "rev-vdW-DF2": -0.65, "RPBE": -0.02}, {"member": "F", "note": "Its own record lists a doubt. In its adsorbed complex a proton is shared or has passed to a base.", "r²SCAN+rVV10": -0.73, "HSE06-D3(BJ)": -0.66, "rev-vdW-DF2": -0.61, "RPBE": -0.03}], "agreement": {"margin": 0.03, "all methods but RPBE": {"on_each_member's_sign": {"agree": 2, "disagree": 0}, "on_each_pair's_order": {"agree": 1, "disagree": 0}}, "all methods": {"on_each_member's_sign": {"agree": 0, "disagree": 0, "too_close_to_tell": 2}, "on_each_pair's_order": {"agree": 0, "disagree": 0, "too_close_to_tell": 1}}, "HSE06-D3(BJ) against r²SCAN+rVV10": {"on_each_member's_sign": {"agree": 2, "disagree": 0}, "on_each_pair's_order": {"agree": 1, "disagree": 0}, "mean_difference": 0.065, "mean_absolute_difference_as_percent_of_the_mean_size": 8.5, "mean_absolute_difference_in_changes_between_members_as_percent_of_their_mean_size": 14.3}, "rev-vdW-DF2 against r²SCAN+rVV10": {"on_each_member's_sign": {"agree": 2, "disagree": 0}, "on_each_pair's_order": {"agree": 1, "disagree": 0}, "mean_difference": 0.135, "mean_absolute_difference_as_percent_of_the_mean_size": 17.6, "mean_absolute_difference_in_changes_between_members_as_percent_of_their_mean_size": 42.9}, "RPBE against r²SCAN+rVV10": {"on_each_member's_sign": {"agree": 0, "disagree": 0, "too_close_to_tell": 2}, "on_each_pair's_order": {"agree": 0, "disagree": 0, "too_close_to_tell": 1}, "mean_difference": 0.74, "mean_absolute_difference_as_percent_of_the_mean_size": 96.7, "mean_absolute_difference_in_changes_between_members_as_percent_of_their_mean_size": 114.3}}}]}